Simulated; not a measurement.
{"property": "adsorption energy beyond DFT", "adsorbate": "N", "adsorbate_name": "nitrogen atom", "adsorbate_formula": "N", "surface": "bare C54-TiSi₂(001)", "series": ["Adsorption of single atoms on bare C54-TiSi₂(001), changing the element", "Adsorption of NHx on bare C54-TiSi₂(001), changing the number of H", "Adsorption of N on bare silicides and aluminides, changing the compound"], "definition": "The energy of the slab with one adsorbate, less those of the relaxed clean slab and the free adsorbate, so that a negative one means binding. It has no zero-point, thermal or spin–orbit term.", "slab": "The slab was cut from the bulk crystal, with 4 atomic layers. The lowest 2 are held at the bulk's places. Its cell has 32 Ti and 64 Si, and one adsorbate on one side, which is 0.64 per nm².", "structures": "A value beyond DFT is from single points on r²SCAN+rVV10's lattice and structures, and not at its own minimum. The structure with the adsorbate is the lowest found in which it stays whole, from poses that learned potentials proposed. It is bonded to 2 Si and 2 Ti of the surface.", "methods": {"RPA": "Exact exchange and the RPA's correlation on PBEsol's orbitals, with PAW, cutoffs of 570 eV for the orbitals and 200 eV for the response, and the DFT code's own corrections for that cutoff and for the mesh. It takes the whole slab, without spin, in a cell 20 Å high, with a shifted 2×2 mesh, and the free adsorbate in a box, spin-polarised, with 3 unpaired electrons. The slab has Fermi–Dirac smearing of 0.1 eV.", "the functionals": "Plane-wave PAW DFT, with a dipole correction and Gaussian smearing of 0.2 eV, extrapolated to none. r²SCAN+rVV10 relaxed the slabs at a cutoff of 570 eV with a shifted 2×2 mesh, and their energies are single points with a Γ-centred 3×3 mesh. rev-vdW-DF2, vdW-DF2, optB88-vdW and RPBE each relaxed the lowest structure and its references again, with no search of its own (so a looser form may be lower in it) and with the slab scaled to its own lattice, at 510 eV (570 for vdW-DF2 and optB88-vdW). The free adsorbate is in a box, at Γ with 0.01 eV of smearing. The DFT code's cutoffs are the middle of a smooth edge, and its single points have its search for lower electronic states. The slab's runs have no spin, and that with the adsorbate was tested for a magnetic state."}, "known_errors": {"beyond DFT": "This sort of face and adsorbate is unchecked against measurements. In tests of convergence alone, a finer mesh or a higher response cutoff moved the RPA by 0.01 eV (1%) on average.", "the functionals": "This sort of face wasn't checked against measurements. On others r²SCAN+rVV10 mostly bound small adsorbates too strongly, with mean errors of 23% for atoms, radicals and CO on bare metals, 31% for other molecules there and 41% on bare conducting compounds. Against the RPA on its own structures, on Cu, Ru, Mo and TiN, r²SCAN+rVV10 bound molecules more strongly by 0.42 eV on average (44%, in 38 cases), and atoms and radicals by 0.45 eV (12%, in 17). rev-vdW-DF2 did so by 21% and 13%. In 70 random cases, two searches that were at least as thorough as this one differed by over 0.05 eV in five (by up to 1.2 eV, or about 50%), and in a sixth only one of them found a minimum with the molecule whole. So a lower structure is missed in a few per cent or more. In 25 cases, 1.3 to 2 times the area moved the energy by 0.02 eV on average (1%), and 0.19 at most. On ten metallic faces two more held layers moved CO's and O's energies by 0.06 eV on average (2%), and by 0.13 at most."}, "notes": ["This four-layer slab takes a slight (2×1) distortion, which is calculated and not a measured one.", "The energies here count from a higher, metastable form."], "doubts": ["Some of these results are doubtful; see the notes after them."], "adsorption_energy_eV": {"RPA": -6.38, "r²SCAN+rVV10": -6.68, "rev-vdW-DF2": -6.87, "optB88-vdW": -6.85, "RPBE": -6.35}, "agreement": "All the methods agree on the sign.", "structure": {"about": "In Å, from the slab's nearest atom, with z along the outward normal.", "cell_ang": [[12.547, 0.0, 0.0], [-1.763, 12.492, 0.0], [0.0, 0.0, 23.0]], "adsorbate": ["N 1.16 0.96 0.89"], "nearest_atoms_of_the_slab": ["Si 0.00 0.00 0.00", "Si 2.16 2.17 0.10", "Ti 2.71 -0.49 0.04", "Ti -0.59 2.52 0.06", "Si 2.44 0.76 -2.09", "Si -0.19 1.24 -2.09", "Si 4.67 1.37 0.13", "Si 1.18 4.56 0.12", "Ti 0.67 -1.40 -2.03", "Si -2.47 0.20 0.08", "Ti 1.59 3.31 -2.09"]}, "notes_on_the_results": {"doubts": ["In rev-vdW-DF2 an atom of the slab far from the adsorbate moved by 0.3 Å, so that value may depend on the size of the cell, and compare two forms of the slab.", "In optB88-vdW an atom of the slab far from the adsorbate moved by 0.3 Å, so that value may depend on the size of the cell, and compare two forms of the slab.", "In RPBE an atom of the slab far from the adsorbate moved by 0.3 Å, so that value may depend on the size of the cell, and compare two forms of the slab."]}, "run_times": ["the RPA on PBEsol's orbitals, in the DFT code (97 atoms): 376 s on one H100.", "the RPA on PBEsol's orbitals, in the DFT code (96 atoms): 295 s on one H200.", "the RPA on PBEsol's orbitals, for the free adsorbate, in the DFT code (1 atoms): 12 s on one H200."]}